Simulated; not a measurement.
{"title": "On SrF₂(111), one Sr atom takes 2 NMe₂ in exchange for the surface's halide", "sort": "ligand exchange", "process": "A model of a step in thermal atomic layer etching. Materials and reagents are varied systematically, so this pair needn't be a known or workable etch.", "surface": "SrF₂(111). The reacting atom is one of the top Sr atoms, chosen for its low coordination. It starts with 7 F as neighbours, of which no F is terminal.", "notation": "Each energy is that of its equation's right side less the left, so it's negative where energy is released. What isn't in square brackets is a gas. NMe₂ is dimethylamide.", "series": [{"series": "On fluorides and fluorinated surfaces, a metal atom takes 2 NMe₂ in exchange for the surface's halide", "what_changes": "the surface", "here": "SrF₂(111)"}, {"series": "On the (111) face of a fluorite difluoride, a metal atom takes 2 NMe₂ in exchange for the surface's halide", "what_changes": "the compound", "here": "SrF₂"}, {"series": "On SrF₂(111), one Sr atom takes 2 of an anionic ligand in exchange for the surface's halide", "what_changes": "the ligand", "here": "NMe₂"}, {"series": "On SrF₂(111), one Sr atom takes one NMe₂ after another", "what_changes": "their number", "here": 2}, {"series": "On fluorides and fluorinated surfaces, a metal atom takes as many NMe₂ as its valence", "what_changes": "the surface", "here": "SrF₂(111)"}], "method": {"slab": "The slab was cut from the crystal, at r²SCAN+rVV10's lattice, as a stoichiometric and nonpolar one whose ending the learned potential PET-MAD chose. Both its sides were relaxed in r²SCAN+rVV10 before its lowest atoms were held. For this record DFT relaxed all but the 18 held atoms of the slab's 81 (Sr₂₇F₅₄), in a periodic cell of 12.23 by 12.23 Å at 60° (1.29 nm²) that is 27.5 Å high.", "dft": "Plane-wave PAW DFT in our DFT code, with a cutoff of 570 eV (around which the plane waves fade out), the Γ point alone, Gaussian smearing of 0.02 eV and a dipole correction. Each gas is one molecule in a box, at the same cutoff. Structures were converged on r²SCAN+rVV10's own forces, to 0.03 eV/Å unless a doubt says otherwise, by our optimiser, in which a learned potential only chooses the next point. Each energy is then a single point with a search for lower electronic states, magnetic ones included. The values in HSE06-D3(BJ), rev-vdW-DF2, RPBE and ωB97M-V are such single points on r²SCAN+rVV10's structures, and not those methods' own minima or saddles. RPBE has no dispersion term, so can put a state that dispersion binds, as it does a large adsorbed molecule, far too high.", "search": "Each changed surface was searched with the potential PET-MAD-S 1.6, learned from r²SCAN without spin, with D3(BJ) added, in 144 to 480 relaxations from random starts, short hot dynamics, ligands placed anew and hops of anions. Only forms in which every ligand is whole and bonded to the reacting atom, and no other metal atom has moved by over 1.6 Å, were counted. Those counts include a deeper search, from new starts and with more moves of anions, for the surface with 2 NMe₂ on its Sr atom and 2 F fewer and the surface without its Sr atom and 2 F. The vacancy was also searched without the limit on moves, which gained 0.1 eV at most. Molecules' shapes and spins were searched with the learned potential OrbMol-v2. DFT relaxed the lowest one or few of each, and its own lowest is given. A lower form may exist.", "crystal": "The bulk crystal is SrF₂ in the space group Fm-3m, relaxed in r²SCAN+rVV10, with a 6×6×6 mesh of k-points."}, "known_errors": ["This sort missed our check against the temperatures at which chlorosilanes and TiCl₄ begin to etch fluoride powders, which tests only an order. Over 17 cases, the energy of an atom's whole removal from one flat face in r²SCAN+rVV10 put 28 of 38 like pairs (74%) in the measured order, where the mark was 75% and chance gives 50%. Those cases rest on seven slabs, and no other ligand or sort of surface was tested.", "A search with twice the effort and another seed led DFT to a form of one of the changed surfaces over 0.1 eV lower in 11 of 46 repeated cases (by up to 1.33 eV). Those repeats were made without any deeper search. On halides, slabs with 1.5 to 2.1 times the atoms changed 12 cases' energies by 0.076 eV on average (2.1% of their mean size), and by at most 0.22. VASP, on the same structures and where it found the same total moments, changed 26 cases' energies by 0.035 eV on average (1.3% of their mean size), and by at most 0.18. A finer k-mesh changed 24 cases' energies by 0.007 eV on average (0.2% of their mean size), and by at most 0.08.", "With two or more ligands on the atom, one search alone can miss a far lower form. ", "Molecules and crystals passed our check of the changes between like cases, against measured or tabulated enthalpies, which include the vibrations that these energies lack. r²SCAN+rVV10's mean errors, with their shares of the enthalpies' mean size, were 0.17 eV (5%) for 19 sublimations of halides, 0.10 eV (9%) for 13 gaseous dimers and adducts, 0.31 eV (33%) for 9 gas reactions that each exchange two to four F for Cl (half of it from InF₃ alone) and 0.33 eV (35%) for 4 reactions that form gaseous acetylacetonates. In the first two groups its values mostly lie above the enthalpies. On r²SCAN+rVV10's structures the four shares were 4, 8, 50 and 52% in HSE06-D3(BJ); 11, 10, 39 and 46% in rev-vdW-DF2; 43, 42, 41 and 53% in RPBE; 4, 5, 35 and 24% in ωB97M-V.", "Energies are electronic ones, extrapolated to no smearing, with no zero-point, thermal or entropy terms and no spin–orbit coupling. They hold for this slab and coverage, and the slab's size wasn't varied for this case.", "These are differences between minima. No barrier was calculated, nor any decomposition of the ligands, and each gas is the one written molecule, though some would condense or form larger ones."], "values": [{"quantity": "energy to take up the last ligand from its acid", "definition": "[the surface with 1 NMe₂ on its Sr atom and 1 F fewer] + HNMe₂ → [the surface with 2 NMe₂ on its Sr atom and 2 F fewer] + HF", "eV": {"r²SCAN+rVV10": 2.19, "HSE06-D3(BJ)": 2.08, "rev-vdW-DF2": 2.18, "RPBE": 2.71, "ωB97M-V": 2.18}, "agreement": "The 4 methods with dispersion agree on the sign, and span 0.11 eV, or 5% of r²SCAN+rVV10's value. RPBE, without dispersion, has the same sign as r²SCAN+rVV10."}, {"quantity": "energy for the atom to leave with its ligands", "definition": "[the surface with 2 NMe₂ on its Sr atom and 2 F fewer] → [the surface without its Sr atom and 2 F] + Sr(NMe₂)₂", "eV": {"r²SCAN+rVV10": 5.77, "HSE06-D3(BJ)": 5.76, "rev-vdW-DF2": 5.13, "RPBE": 3.1, "ωB97M-V": 5.91}, "agreement": "The 4 methods with dispersion agree on the sign, and span 0.78 eV, or 14% of r²SCAN+rVV10's value. RPBE, without dispersion, has the same sign as r²SCAN+rVV10."}, {"quantity": "energy for the atom to leave as its plain halide", "definition": "[the starting surface] → [the surface without its Sr atom and 2 F] + SrF₂", "eV": {"r²SCAN+rVV10": 6.8, "HSE06-D3(BJ)": 6.65, "rev-vdW-DF2": 6.22, "RPBE": 5.05, "ωB97M-V": 6.88}, "agreement": "The 4 methods with dispersion agree on the sign, and span 0.66 eV, or 10% of r²SCAN+rVV10's value. RPBE, without dispersion, has the same sign as r²SCAN+rVV10."}, {"quantity": "energy of the whole removal from this site", "definition": "[the starting surface] + 2 HNMe₂ → [the surface without its Sr atom and 2 F] + Sr(NMe₂)₂ + 2 HF", "eV": {"r²SCAN+rVV10": 10.18, "HSE06-D3(BJ)": 9.92, "rev-vdW-DF2": 9.52, "RPBE": 8.46, "ωB97M-V": 10.31}, "agreement": "The 4 methods with dispersion agree on the sign, and span 0.79 eV, or 8% of r²SCAN+rVV10's value. RPBE, without dispersion, has the same sign as r²SCAN+rVV10."}, {"quantity": "energy of the whole removal from the bulk crystal", "definition": "[one Sr atom's share of the bulk crystal] + 2 HNMe₂ → Sr(NMe₂)₂ + 2 HF", "eV": {"r²SCAN+rVV10": 8.02, "HSE06-D3(BJ)": 7.85, "rev-vdW-DF2": 7.5, "RPBE": 6.7, "ωB97M-V": 8.07}, "agreement": "The 4 methods with dispersion agree on the sign, and span 0.57 eV, or 7% of r²SCAN+rVV10's value. RPBE, without dispersion, has the same sign as r²SCAN+rVV10."}, {"quantity": "energy to take up the last ligand from another reagent", "definition": "[the surface with 1 NMe₂ on its Sr atom and 1 F fewer] + Ga(NMe₂)₃ → [the surface with 2 NMe₂ on its Sr atom and 2 F fewer] + GaF(NMe₂)₂", "eV": {"r²SCAN+rVV10": 1.46, "HSE06-D3(BJ)": 1.39, "rev-vdW-DF2": 1.49, "RPBE": 1.8, "ωB97M-V": 1.48}, "agreement": "The 4 methods with dispersion agree on the sign, and span 0.10 eV, or 7% of r²SCAN+rVV10's value. RPBE, without dispersion, has the same sign as r²SCAN+rVV10."}, {"quantity": "energy of the whole removal from this site by that reagent", "definition": "[the starting surface] + 2 Ga(NMe₂)₃ → [the surface without its Sr atom and 2 F] + Sr(NMe₂)₂ + 2 GaF(NMe₂)₂", "eV": {"r²SCAN+rVV10": 8.71, "HSE06-D3(BJ)": 8.56, "rev-vdW-DF2": 8.14, "RPBE": 6.63, "ωB97M-V": 8.91}, "agreement": "The 4 methods with dispersion agree on the sign, and span 0.77 eV, or 9% of r²SCAN+rVV10's value. RPBE, without dispersion, has the same sign as r²SCAN+rVV10."}], "states": {"about": "All of these are r²SCAN+rVV10's, unless a key names another method. An atom's number is its place in the cell, and a bonded neighbour is any atom within about 1.3 times the sum of the covalent radii. A slab's gap and edges are those of the whole thin slab at its k-points, surface states and underside included, so they aren't the material's own. Where a molecule has no bound empty level, its LUMO is a state of its box. The dipole is the whole cell's, and is positive where its positive end is on top. Numbers differ from state to state. Positions are those of the reacting atom, its ligands and their bonded neighbours, or of the atoms around a vacancy, with the vacuum along +z.", "each": [{"state": "the starting surface", "formula": "Sr₂₇F₅₄", "bonded_neighbours_Å": {"Sr21": "F45 2.47, F70 2.49, F71 2.49, F65 2.49, F43 2.50, F63 2.50, F44 2.50"}, "bonds_that_tie_it_to_the_surface_Å": {"Sr21": [2.47, 2.49, 2.49, 2.49, 2.5, 2.5, 2.5]}, "bader_charges_e": {"Sr21": 1.72}, "gap_eV": {"r²SCAN+rVV10": 7.2, "HSE06-D3(BJ)": 8.32}, "band_edges_from_the_vacuum_eV": {"r²SCAN+rVV10": {"highest_filled": -8.15, "lowest_empty": -0.95}, "HSE06-D3(BJ)": {"highest_filled": -9.22, "lowest_empty": -0.9}}, "dipole_e_Å": 0.0, "positions_Å": "Sr21 10.19 3.53 13.45; F43 10.19 1.17 12.61; F44 12.23 4.70 12.61; F45 10.19 3.53 10.98; F63 8.15 4.70 12.61; F65 12.23 2.35 14.26; F70 10.19 5.88 14.25; F71 8.15 2.35 14.26"}, {"state": "the surface with 1 NMe₂ on its Sr atom and 1 F fewer", "formula": "Sr₂₇C₂H₆NF₅₃", "other_starts_relaxed_by_dft_lie_higher_by_eV": [0.0, 0.0], "bonded_neighbours_Å": {"Sr21": "F69 2.48, F70 2.48, F63 2.50, F44 2.51, F43 2.51, F45 2.52, N81 2.61"}, "bonds_that_tie_it_to_the_surface_Å": {"Sr21": [2.48, 2.48, 2.5, 2.51, 2.51, 2.52]}, "ligands'_bonds_to_metal_atoms_Å": ["NMe₂: N81–Sr21 2.61, N81–Sr25 2.95, N81–Sr27 2.97, C82–Sr25 2.90, C83–Sr27 2.89, H84–Sr25 2.55, H87–Sr27 2.57"], "rise_from_its_starting_place_Å": 0.04, "bader_charges_e": {"Sr21": 1.69, "N81": -1.23, "sum over the ligands": -0.81}, "gap_eV": {"r²SCAN+rVV10": 3.22, "HSE06-D3(BJ)": 3.9}, "dipole_e_Å": -0.09}, {"state": "the surface with 2 NMe₂ on its Sr atom and 2 F fewer", "formula": "Sr₂₇C₄H₁₂N₂F₅₂", "other_starts_relaxed_by_dft_lie_higher_by_eV": [0.0, 0.0, 0.09], "bonded_neighbours_Å": {"Sr21": "F43 2.48, F68 2.48, F69 2.49, F62 2.49, F44 2.52, H92 2.58, N80 2.59, N89 2.96, C90 2.89"}, "bonds_that_tie_it_to_the_surface_Å": {"Sr21": [2.48, 2.48, 2.49, 2.49, 2.52]}, "ligands'_bonds_to_metal_atoms_Å": ["NMe₂: N80–Sr21 2.59, N80–Sr25 2.97, N80–Sr27 2.94, C81–Sr25 2.88, C82–Sr27 2.89, H83–Sr25 2.56, H86–Sr27 2.56", "NMe₂: N89–Sr20 2.61, N89–Sr21 2.96, N89–Sr22 2.90, C90–Sr21 2.89, C91–Sr22 2.93, H92–Sr21 2.58, H95–Sr22 2.52"], "rise_from_its_starting_place_Å": 0.05, "bader_charges_e": {"Sr21": 1.67, "N80": -1.24, "N89": -1.24, "sum over the ligands": -1.61}, "gap_eV": {"r²SCAN+rVV10": 3.19, "HSE06-D3(BJ)": 3.86}, "band_edges_from_the_vacuum_eV": {"r²SCAN+rVV10": {"highest_filled": -4.31, "lowest_empty": -1.12}, "HSE06-D3(BJ)": {"highest_filled": -4.93, "lowest_empty": -1.07}}, "dipole_e_Å": -0.16, "positions_Å": "Sr20 8.11 7.09 13.49; Sr21 10.17 3.52 13.50; Sr22 12.24 7.04 13.45; Sr25 14.30 3.52 13.45; Sr27 12.24 -0.02 13.45; F43 10.25 1.20 12.63; F44 10.19 3.53 10.98; F62 8.18 4.75 12.63; F68 12.20 4.67 12.66; F69 8.12 2.31 14.21; N80 12.00 2.47 15.00; C81 12.72 3.40 15.85; C82 11.53 1.41 15.86; H83 12.86 4.39 15.37; H84 13.73 3.06 16.19; H85 12.18 3.63 16.79; H86 10.76 0.79 15.37; H87 11.04 1.79 16.78; H88 12.32 0.71 16.23; N89 9.98 6.07 14.99; C90 9.29 5.07 15.78; C91 10.71 6.90 15.94; H92 8.52 4.54 15.20; H93 8.76 5.50 16.65; H94 9.95 4.28 16.22; H95 11.04 7.86 15.50; H96 11.60 6.42 16.39; H97 10.08 7.21 16.80"}, {"state": "HNMe₂", "formula": "C₂H₇N", "bonded_neighbours_Å": {"H1": "N2 1.01"}, "bader_charges_e": {"H1": 0.34, "N2": -1.03}}, {"state": "HF", "formula": "HF", "bonded_neighbours_Å": {"H1": "F2 0.92"}, "bader_charges_e": {"H1": 0.72, "F2": -0.72}}, {"state": "the surface without its Sr atom and 2 F", "formula": "Sr₂₆F₅₂", "other_starts_relaxed_by_dft_lie_higher_by_eV": [0.28, 0.48], "bonded_neighbours_Å": {"F62": "Sr20 2.35, Sr19 2.44, Sr18 2.46", "F42": "Sr26 2.36, Sr23 2.44, Sr8 2.46", "F43": "Sr21 2.41, Sr24 2.41, Sr9 2.51", "F44": "Sr9 2.38, Sr18 2.38, Sr8 2.38", "F68": "Sr19 2.34, Sr23 2.34", "Sr20": "F62 2.35, F50 2.39, F51 2.41, F69 2.43, F52 2.46, F65 2.49", "Sr26": "F42 2.36, F50 2.38, F53 2.41, F63 2.43, F56 2.46, F65 2.48", "Sr24": "F58 2.36, F61 2.40, F43 2.41, F67 2.44, F56 2.46, F64 2.47"}, "gap_eV": {"r²SCAN+rVV10": 5.98, "HSE06-D3(BJ)": 7.01}, "dipole_e_Å": 0.24, "positions_Å": "Sr20 8.00 7.05 13.36; Sr24 8.29 14.25 13.37; Sr26 6.03 10.44 13.36; F42 4.12 11.61 12.62; F43 6.28 15.40 12.67; F44 10.20 3.54 10.73; F62 8.04 4.81 12.62; F68 7.66 2.07 14.63"}, {"state": "Sr(NMe₂)₂", "formula": "SrC₄H₁₂N₂", "other_starts_relaxed_by_dft_lie_higher_by_eV": [0.0], "bonded_neighbours_Å": {"Sr1": "N11 2.29, N2 2.29, C13 3.06, C3 3.07"}, "bader_charges_e": {"Sr1": 1.56, "N2": -1.27, "N11": -1.26}, "homo_lumo_gap_eV": {"r²SCAN+rVV10": 2.22, "HSE06-D3(BJ)": 2.51}, "positions_Å": "Sr1 9.59 9.42 9.80; N2 8.43 8.14 8.30; C3 7.19 8.81 7.98; C4 8.51 6.90 7.57; H5 7.10 9.77 8.52; H6 6.29 8.23 8.24; H7 7.09 9.07 6.91; H8 9.45 6.39 7.80; H9 8.48 7.05 6.48; H10 7.69 6.21 7.81; N11 11.59 8.92 10.78; C12 12.59 7.89 10.84; C13 11.96 10.02 11.63; H14 12.74 7.49 11.87; H15 13.59 8.24 10.51; H16 12.32 7.04 10.20; H17 12.06 9.74 12.70; H18 11.21 10.83 11.60; H19 12.92 10.49 11.35"}, {"state": "SrF₂", "formula": "SrF₂", "bonded_neighbours_Å": {"Sr1": "F3 2.11, F2 2.11"}, "bader_charges_e": {"Sr1": 1.68, "F3": -0.84}}, {"state": "Ga(NMe₂)₃", "formula": "GaC₆H₁₈N₃", "bonded_neighbours_Å": {"Ga1": "N11 1.81, N20 1.81, N2 1.81"}, "bader_charges_e": {"Ga1": 1.65, "N20": -1.27}}, {"state": "GaF(NMe₂)₂", "formula": "GaC₄H₁₂N₂F", "bonded_neighbours_Å": {"Ga1": "F2 1.76, N3 1.79, N12 1.79"}, "bader_charges_e": {"Ga1": 1.75, "F2": -0.75, "N12": -1.28}}]}, "run_times": ["r²SCAN+rVV10 relaxation in our DFT code, with the learned potential PET-MAD choosing the steps, 14 runs (78 to 97 atoms): 25 to 346 s each on 16 vCPUs (AMD EPYC, Intel Xeon).", "r²SCAN+rVV10 single point in our DFT code, with a search for lower electronic states, 14 runs (78 to 97 atoms): 33 to 226 s each on 16 vCPUs (AMD EPYC, AMD EPYC 9755, Intel Xeon, Intel Xeon 6975P-C).", "search for low forms with the learned potential PET-MAD and D3(BJ), 7 runs (78 to 97 atoms): 1,191 to 3,468 s each on 16 vCPUs (AMD EPYC, Intel Xeon).", "search for low forms with the learned potential PET-MAD and D3(BJ) (81 atoms): 1,567 s on 32 vCPUs (AMD EPYC).", "rev-vdW-DF2 single point in our DFT code, with a search for lower electronic states, 5 runs (78 to 97 atoms): 29 to 70 s each on 16 vCPUs (AMD EPYC, AMD EPYC 9755, Intel Xeon).", "RPBE single point in our DFT code, with a search for lower electronic states, 5 runs (78 to 97 atoms): 20 to 46 s each on 16 vCPUs (AMD EPYC, Intel Xeon 6975P-C).", "HSE06-D3(BJ) single point in our DFT code, with a search for lower electronic states, 3 runs (78 to 81 atoms): 13 to 14 s each on one H200.", "ωB97M-V single point in our DFT code, with a search for lower electronic states, 2 runs (78 to 81 atoms): 20 to 23 s each on one H200.", "HSE06-D3(BJ) single point in our DFT code, with a search for lower electronic states, 2 runs (89 to 97 atoms): 14 to 15 s each on one H100.", "ωB97M-V single point in our DFT code, with a search for lower electronic states, 3 runs (78 to 97 atoms): 22 to 33 s each on one H100.", "search for a molecule's low forms with the learned potential OrbMol-v2, 6 runs (2 to 28 atoms): 8 to 105 s each on 8 vCPUs (AMD EPYC, Intel Xeon).", "r²SCAN+rVV10 relaxation of a molecule in our DFT code, with the learned potential OrbMol-v2 choosing the steps, 7 runs (2 to 28 atoms): 12 to 105 s each on 16 vCPUs (AMD EPYC, Intel Xeon).", "r²SCAN+rVV10 single point of a molecule in our DFT code, with a search for lower electronic states, 3 runs (2 to 10 atoms): 29 to 39 s each on 8 vCPUs (AMD EPYC).", "rev-vdW-DF2 single point of a molecule in our DFT code, with a search for lower electronic states, 3 runs (2 to 10 atoms): 18 to 26 s each on 8 vCPUs (AMD EPYC).", "RPBE single point of a molecule in our DFT code, with a search for lower electronic states, 3 runs (2 to 10 atoms): 9 to 13 s each on 8 vCPUs (AMD EPYC).", "HSE06-D3(BJ) single point of a molecule in our DFT code, with a search for lower electronic states, 3 runs (2 to 10 atoms): 19 to 29 s each on 8 vCPUs (AMD EPYC).", "ωB97M-V single point of a molecule in our DFT code, with a search for lower electronic states, 3 runs (2 to 10 atoms): 66 to 83 s each on 8 vCPUs (AMD EPYC).", "r²SCAN+rVV10 single point of a molecule in our DFT code, with a search for lower electronic states, 4 runs (19 to 28 atoms): 36 to 96 s each on 16 vCPUs (AMD EPYC, AMD EPYC 9755).", "rev-vdW-DF2 single point of a molecule in our DFT code, with a search for lower electronic states, 3 runs (19 to 28 atoms): 24 to 60 s each on 16 vCPUs (AMD EPYC, AMD EPYC 9755).", "RPBE single point of a molecule in our DFT code, with a search for lower electronic states, 3 runs (19 to 28 atoms): 15 to 31 s each on 16 vCPUs (AMD EPYC, AMD EPYC 9755).", "HSE06-D3(BJ) single point of a molecule in our DFT code, with a search for lower electronic states (19 atoms): 82 s on 16 vCPUs (AMD EPYC 9755).", "ωB97M-V single point of a molecule in our DFT code, with a search for lower electronic states (19 atoms): 217 s on 16 vCPUs (AMD EPYC 9755).", "HSE06-D3(BJ) single point of a molecule in our DFT code, with a search for lower electronic states, 2 runs (20 to 28 atoms): 13 to 15 s each on one H200.", "ωB97M-V single point of a molecule in our DFT code, with a search for lower electronic states, 2 runs (20 to 28 atoms): 17 to 29 s each on one H200.", "r²SCAN+rVV10 single point of the bulk crystal in our DFT code, with a search for lower electronic states (3 atoms): 4 s on 16 vCPUs (AMD EPYC).", "rev-vdW-DF2 single point of the bulk crystal in our DFT code, with a search for lower electronic states (3 atoms): 4 s on 16 vCPUs (AMD EPYC).", "RPBE single point of the bulk crystal in our DFT code, with a search for lower electronic states (3 atoms): 3 s on 16 vCPUs (AMD EPYC).", "HSE06-D3(BJ) single point of the bulk crystal in our DFT code, with a search for lower electronic states (3 atoms): 30 s on 16 vCPUs (AMD EPYC).", "ωB97M-V single point of the bulk crystal in our DFT code, with a search for lower electronic states (3 atoms): 18 s on one H200."]}